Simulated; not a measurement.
{"material": "amorphous Si₈₅B₁₅ oxynitride with 50% N", "nominal_atomic_percent": {"B": 5.91, "N": 30.31, "O": 30.31, "Si": 33.46}, "how_its_cells_were_made": "The learned potential PET-MAD-S 1.6 cooled 6 melts of about 100 atoms (starting temperature 3900 to 4400 K) at 110 to 120 K/ps, with its pressure corrected to DFT's, to 45% of their starting temperature, and then to 300 K in a few ps. VASP, in r²SCAN+rVV10 without spin, then relaxed each glass's atoms and volume at 0 K. Springs kept the hot anions from pairing. So fast a quench leaves more disorder than a real glass has, and the composition may really crystallise or unmix.", "cell": "Number 6 of 6. One cell's values scatter about the glass's.", "atoms_in_the_cell": {"B": 5, "N": 31, "O": 31, "Si": 35}, "structure": {"method": "A learned potential's quench, last relaxed in r²SCAN+rVV10 by our DFT code.", "cubic_cell_side_angstrom": 10.562, "positions_angstrom": {"B": [[3.74, 9.43, 8.48], [3.65, 5.61, 3.63], [7.92, 5.55, 7.35], [0.42, 5.79, 3.28], [6.52, 1.29, 9.58]], "N": [[4.14, 8.11, 8.67], [5.85, 0.19, 10.22], [8.91, 8.78, 3.82], [6.75, 2.21, 5.69], [0.83, 4.37, 6.28], [5.45, 10.32, 5.3], [8.84, 7.06, 1.47], [7.7, 9.48, 1.27], [3.89, 9.94, 7.12], [0.83, 7.11, 2.76], [2.24, 8.13, 0.4], [7.81, 4.78, 10.34], [7.46, 4.8, 2.61], [9.69, 6.0, 3.8], [5.22, 3.11, 3.58], [7.76, 8.46, 9.6], [5.22, 4.43, 1.02], [2.13, 3.72, 0.71], [8.93, 3.81, 4.92], [2.99, 4.94, 2.58], [9.27, 8.42, 6.95], [4.06, 10.43, 1.96], [6.11, 8.46, 3.27], [3.23, 5.71, 7.34], [3.43, 5.93, 10.21], [9.25, 2.78, 7.36], [5.09, 7.42, 5.73], [5.04, 5.86, 3.49], [1.17, 9.26, 8.44], [5.13, 8.29, 0.65], [2.69, 0.32, 4.66]], "O": [[9.81, 4.52, 1.16], [6.28, 2.58, 9.89], [5.1, 4.53, 5.91], [5.36, 4.76, 8.88], [1.52, 1.02, 6.99], [10.29, 8.96, 0.29], [0.44, 2.01, 4.82], [4.12, 2.12, 5.99], [0.23, 7.14, 9.02], [0.8, 4.29, 3.48], [6.62, 9.07, 7.3], [7.34, 6.31, 4.77], [3.37, 10.27, 9.57], [1.08, 7.14, 6.44], [9.29, 5.56, 7.32], [1.42, 1.5, 9.53], [1.53, 9.8, 2.51], [7.27, 0.42, 3.46], [3.75, 1.86, 0.19], [3.01, 3.55, 8.84], [7.28, 4.42, 7.0], [10.55, 4.28, 9.15], [2.99, 5.83, 4.94], [3.42, 7.97, 2.8], [8.23, 0.02, 5.76], [7.46, 1.01, 8.61], [7.25, 6.65, 7.71], [0.22, 9.96, 5.38], [9.93, 0.43, 8.44], [9.16, 2.35, 10.09], [2.13, 1.95, 2.68]], "Si": [[8.37, 5.41, 1.3], [5.75, 4.39, 2.68], [2.5, 2.59, 10.04], [0.99, 0.4, 8.39], [10.19, 4.23, 7.57], [1.88, 5.74, 6.32], [4.73, 8.81, 2.25], [3.75, 5.01, 8.8], [5.25, 3.04, 5.21], [9.27, 9.39, 5.47], [1.96, 8.25, 2.1], [0.94, 8.37, 9.91], [8.27, 5.15, 4.08], [7.79, 8.17, 7.91], [8.76, 8.44, 0.43], [8.0, 3.17, 6.24], [6.19, 4.16, 10.16], [3.53, 4.84, 0.94], [8.94, 1.65, 8.63], [1.2, 0.68, 5.43], [7.51, 9.46, 2.95], [2.01, 3.53, 2.37], [4.24, 0.34, 0.24], [0.26, 8.0, 7.59], [2.68, 0.38, 2.94], [4.38, 5.93, 6.12], [0.07, 3.56, 4.92], [5.22, 9.01, 6.49], [3.98, 0.5, 5.82], [3.81, 7.63, 10.21], [6.5, 9.21, 0.01], [9.65, 7.49, 2.97], [6.88, 0.63, 5.04], [5.96, 7.07, 4.27], [9.38, 3.93, 10.26]]}}, "density": {"method": "The volume that VASP's r²SCAN+rVV10 gave after the learned potential's quench.", "known_error": "It was 4% from the measured density (root mean square) in 45 oxide glasses and dense films.", "g_per_cm3": 2.77}, "thermal_conductivity": {"method": "Calculated by the harmonic theory of Allen and Feldman, in r²SCAN+rVV10 without spin, by our plane-wave PAW DFT code. That relaxed the cell's atoms again at its volume, to 0.003 eV/Å, and found its force constants by perturbation theory, at 500 eV and Γ. They were interpolated to 4×4×4 wavevectors, with the long-ranged forces of the Born charges. A mode's diffusivity sums its couplings to the others by the heat flux, and we gave that sum's delta function a Gaussian's standard deviation of 1.8 meV, which is four spacings of the lower half of the modes. The modes have Bose–Einstein statistics, and the structure is frozen at every temperature. Anharmonicity, the long free paths of sound waves, any electrons' heat and a film's interfaces are left out.", "known_error": "It usually reads low, and it failed its check on films. For about 55 bulk oxide glasses at room temperature, it gave a median 0.8 of the measured value, and 0.65 to 1.1 for eight in ten. About a quarter of those were measured as diffusivities, which we multiplied by our own heat capacities. For 19 oxide and nitride films the median was 0.8 too, but that range was 0.5 to 1.6, and it predicted the changes between one laboratory's films no better than assuming none. In–Zn and In–Ga–Zn oxides read 0.45 to 0.75, and no oxide of Hf or Zr could be checked. Other temperatures are nearly unchecked, and the cold values can be much lower still, as Si₃N₄'s was at 100 K.", "cautions": ["Some of these results are doubtful; see the notes after them."], "at_300_k_w_per_m_k": 1.13, "along_x_y_and_z_at_300_k_w_per_m_k": [1.12, 1.15, 1.13], "by_temperature_w_per_m_k": {"100 K": 0.436, "150 K": 0.685, "200 K": 0.876, "250 K": 1.02, "300 K": 1.13, "400 K": 1.28, "500 K": 1.38, "600 K": 1.44}, "notes_on_the_results": {"cautions": ["In this cell, halving or doubling the Gaussian changes the value at 100 K by 13%."]}}, "dielectric_response": {"method": "Perturbation theory in r²SCAN+rVV10 by our DFT code, on a shifted 2×2×2 mesh, with the ions' part from the harmonic modes at Γ. One soft mode can dominate that part in a cell.", "known_error": "These weren't themselves checked against measurements. In 356 oxide cells both constants were a median 2% above those of a method in VASP, whose static constant erred by about 25% against measured oxides. That one was 1.6 to 1.8 times too high for five of nine films with much La or Zr, and only 0.4 to 0.6 of the four highest measured constants, those of Nb₂O₅, SrTa₂O₆, LaLuO₃ and a bismuth borate.", "electronic_dielectric_constant": 3.16, "static_dielectric_constant": 6.06, "mean_born_charges_e": {"B": 2.27, "N": -2.2, "O": -1.84, "Si": 3.25}}, "run_times": ["r²SCAN+rVV10 relaxation, perturbation theory with a field and Allen–Feldman sums in our DFT code (102 atoms): 343 s on 16 vCPUs (AMD EPYC)."]}